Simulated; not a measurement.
{"formula": "CuGa2AsSe2", "space_group": "I-4m2", "property": "point defect", "of": {"defect": "V on Cu's site"}, "method": {"name": "HSE06 supercell at one k-point, with the atoms held where r²SCAN left them after a search in PBEsol, and corrected for its size", "program": "VASP 6.6.1, with our DFT code for the band gap and the permittivities, and pydefect 0.10.1 for the correction", "known_error": "Twelve levels of V to Ni in five semiconductors, none an oxide or halide, lay 0.2 eV too near the valence band on average and up to 0.75."}, "notes": ["Charges from +4 to 0 were calculated, in a supercell of 54 atoms whose images lie 11.9 Å apart. There, at one mean-value k-point, away from Γ, VASP relaxed 24 defect structures with PBEsol, and then, with r²SCAN, the best at each charge that the defect held. A relaxation stops, often at its first step in the second functional, once it is predicted to gain under 4 meV more in the first or 8 meV in the second, and that gain is counted. One that runs out of steps may have up to 50 meV left. The size correction (after Kumagai and Oba) uses a static permittivity of 11.2 to 12.2 by axis, from our DFT code's perturbation theory with r²SCAN. That functional gives this crystal a direct gap of only 0.19 eV, so the permittivity is a rough one, from a coarse k-mesh that avoids the points of high symmetry.", "Where V has a partly filled d or f shell, its levels are less sure, since its structures and spins are r²SCAN's, and a hybrid too can misplace such a shell.", "Only the nearest neighbours are listed, so longer bonds may be left out.", "The remaining notes are on the crystal's structure and ground state.", "r²SCAN puts Cu's and Ag's filled d levels too high, so such a compound's gap is typically 0.6 to 1.1 eV too narrow, and can close."], "caution": "Some of these results are doubtful; see the notes after them.", "values": {"host_band_gap_eV": 0.89, "stable_charges": [1, 0], "further_charges_may_be_stable": true, "transition_levels": [{"charges": "+1/0", "above_valence_band_eV": null, "below_conduction_band_eV": null}]}, "structure": {"cell": {"a": 3.963, "c": 16.921}, "sites": [["Cu", "2a", 0, 0, 0], ["Ga", "4e", 0, 0, 0.3337], ["As", "2c", 0, 0.5, 0.25], ["Se", "4f", 0, 0.5, 0.5803]], "relaxed_in": "r²SCAN", "starting_structure": "a calculated one, made by putting other elements into a structure from the Materials Project or the Crystallography Open Database and relaxing it with the learned potential PET-OMat"}, "ground_state": {"method": "r²SCAN", "program": "our DFT code", "energy_above_hull_meV_per_atom": 12, "magnetic_order": "none"}, "notes_on_the_results": {"notes": ["VASP then ran HSE06 on three of the defect's structures and on the perfect cell, with the atoms held. Those are the states that were stable in r²SCAN or might become so, and the hybrid hasn't tested any other charge. The valence-band top is the perfect cell's highest level, moved by r²SCAN's step from its k-point to the true top, and the gap of 0.9 eV is HSE06's by our DFT code.", "As the Fermi level rises through the gap, the defect's charge goes from +1 to 0. (+1/0) isn't settled: at a charge of 0, a further electron may well be held like the one before it, but this method can't show by how much. It isn't known whether the defect can turn negative.", "Counting from the valence-band top, the study from r²SCAN's energies, in the same gap, has (+2/+1) at 0.19 eV; (+1/0) not settled.", "At a charge of +1, with three unpaired electrons and 92% of the atoms' spin on one V, it has 4 Se at 2.49 to 2.52 Å, where Cu had 4 Se at 2.40 Å.", "These further numbers aren't settled. By HSE06's own states, at +2, +1 and 0, (+1/0) lies 0.72 eV inside the conduction band."]}, "run_times": {"this_property": ["Our DFT code, r²SCAN single point (6 atoms, 64 k-points): 6 s on 4 vCPUs (AMD EPYC).", "Our DFT code, HSE06 single point with band energies, 2 runs (6 atoms, 147 k-points): 45 s (bands at 1 k-point) and 72 s (bands at 3 k-points) on 16 vCPUs (AMD EPYC).", "Our DFT code, HSE06 single point (6 atoms, 147 k-points): 40 s on 16 vCPUs (AMD EPYC).", "Our DFT code, r²SCAN single point with band energies (6 atoms, 144 k-points, bands at 4 k-points): 8 s on 4 vCPUs (AMD EPYC).", "Our DFT code, r²SCAN DFPT permittivity and Born charges with their ground state (6 atoms, 64 k-points): 4.4 min on 4 vCPUs (AMD EPYC).", "Our DFT code, r²SCAN DFPT Γ-point phonons with their ground state (6 atoms, 64 k-points): 14 min on 4 vCPUs (AMD EPYC).", "pydefect, finite-size charge corrections, 23 runs: 2 to 3 s each on 4 vCPUs, summing to 56 s.", "Its runs, timed or not, include those on the perfect crystal, and the semilocal search for the defect's structures."]}}